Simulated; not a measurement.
{"formula": "KSnPS4", "space_group": "P2_1/c", "property": "Mössbauer parameters", "of": {"nucleus": "119Sn"}, "method": {"name": "r²SCAN", "program": "dft", "known_error": "In our tests its isomer shifts missed 27 measured ones by 0.12 mm/s on average, and its splittings were typically a quarter off, and too large for tin(II)."}, "notes": ["The parameters are for atoms at rest. Velocities are for the γ ray of 23.87 keV. The splitting has the sign of eQVzz, for the excited level's tabulated quadrupole moment Q of −132 mb (Stone, IAEA, INDC(NDS)-0833, 2021).", "The isomer shift is against CaSnO₃ or SnO₂, from the density at the nucleus by a straight line that is fitted to the measured shifts of 27 sites. How well it ranks similar crystals hasn't been tested.", "Spin–orbit coupling is left out, which can move the gradients at and beside Sn. In our tests it moved some heavy elements' by next to nothing, and Bi's in Bi₂Se₃ by over half.", "The remaining notes are on the crystal's structure and ground state.", "The gap in r²SCAN is typically 20 to 30% too narrow, by our tests."], "caution": "The crystal's structure or ground state is in some doubt; see the notes after the results.", "structure": {"cell": {"a": 6.928, "b": 12.227, "c": 11.417, "beta": 128.96}, "sites": [["K", "4e", 0.1074, 0.1049, 0.3716], ["Sn", "4e", 0.299, 0.6285, 0.6148], ["P", "4e", 0.3437, 0.1621, 0.1336], ["S", "4e", 0.1293, 0.2354, 0.6458], ["S", "4e", 0.127, 0.0833, 0.9276], ["S", "4e", 0.3886, 0.75, 0.8494], ["S", "4e", 0.4911, 0.5466, 0.1963]], "relaxed_in": "r²SCAN", "starting_structure": "a measured one from the Crystallography Open Database"}, "values": {"sites": {"Sn": {"isomer_shift_mm_per_s": 3.73, "quadrupole_splitting_mm_per_s": 0.66, "Vzz_1e21_V_per_m2": -7.92, "asymmetry": 0.23, "Vzz_axis": "at 52° to its shortest bond (to S)"}}}, "ground_state": {"method": "r²SCAN", "program": "dft", "energy_above_hull_meV_per_atom": 0, "magnetic_order": "none"}, "notes_on_the_results": {"notes": ["By Löwdin's projections, Sn's valence shell holds 1.89 s and 1.61 p electrons, of which the p orbital along the axis of Vzz holds 0.60 electrons, and the two across it 0.51 each on average. These counts move charge from anions to cations, so they compare only between sites with like neighbours, and to about 0.03 electron. In our tests an imbalance of under 0.2 electron followed the gradient poorly. In a few test crystals an s electron was worth about +3.6 mm/s of shift, and a p electron −0.4.", "The remaining notes are on the crystal's structure and ground state.", "Its volume ends 8% larger than in the measured structure from which it began, which is beyond the usual error."]}, "run_times": {"this_property": ["r²SCAN single point with electric field gradients (28 atoms, 48 k-points): 13 s on 16 vCPUs (AMD EPYC).", "r²SCAN single point (28 atoms, 48 k-points): 20 s on 16 vCPUs (AMD EPYC).", "Together these used 8.8 vCPU-minutes."]}}